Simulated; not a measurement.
{"material": "amorphous SiO₂/largely crystalline HfO₂ with an oxide layer of 50% B and 50% Mo", "family": "dipole layers between amorphous silica and largely crystalline hafnia", "design": {"dopant": "Mo", "codopant": "B", "share": 50}, "added_cations_1e14_per_cm2": {"B": 3.63, "Mo": 3.63}, "method": "Learned potentials made this structure. NEP89 quenched the two films, and PET-MAD relaxed them, and then, with every mass set to 25 u, melted the middle of the stack at 5000 K, held it at 3200 K for 4.5 ps, cooled it to 1400 K in 9 ps and then to 100 K, and relaxed it. r²SCAN at 500 eV (PAW, Γ point, dipole correction) then relaxed it for up to 12 steps, towards 0.12 eV/Å. Atoms tagged 0 stayed where the potentials put them, and those tagged 2 moved as one body. The undoped stacks' and crystalline oxides' values were calculated beforehand in the DFT code, with the same PAW files. A threshold shift is the vacuum step of a blank, which is the same stack with a layer of HfO₂, less this stack's.", "check_against_measurements": "This method missed its check: for six elements, differences between mean shifts were 0.32 V off, where 0.25 was allowed and predicting no change gives 0.44. That supports a large change's direction, and not its size. The other quantities are unchecked. No measured shift was compared for B. No measured shift was compared for Mo.", "limits": "There is no silicon channel, gate metal or fixed charge, and the layer was put at the interface by hand. The potentials have no explicit long-range electrostatics. PET-MAD's energies favour large dipoles more than r²SCAN's do, so it probably exaggerates differences between layers. The slab's free faces can set its gap. The melt's height is fixed by an assumed volume for each oxide, which the added thickness mostly repeats.", "note": "This is one small glass. Its step scatters from glass to glass by 0.6 to 1.2 V, depending on the layer, so only the mean of many is a prediction. A state's shares are as the DFT code divides it among the atoms, and another division would give other shares.", "zero_of_the_shifts": "The blank only adds HfO₂ to HfO₂, which should shift nothing, yet its vacuum step lies 0.26 ± 0.05 V from that of the stack with no layer, for an unknown cause. So the zero of these shifts is unsure by about that much, and those from the blank were mostly more negative than the measured ones. This layer's mean shift is negative from the blank and positive from the stack with no layer, so the calculation doesn't show which way it moves a threshold.", "threshold_shift_of_all_cells_V": {"mean": -0.224, "standard_error": 0.072, "cells": 122, "mean_from_the_stack_with_no_layer": 0.048}, "r2SCAN": {"vacuum_step_hafnia_less_silica_eV": -0.845, "slab_gap_eV": 2.328, "highest_filled_state_shares": {"O": 0.95, "Si": 0.0, "Hf": 0.05, "B": 0.0, "Mo": 0.0}, "lowest_empty_state_shares": {"O": 0.38, "Si": 0.0, "Hf": 0.04, "B": 0.0, "Mo": 0.58}, "threshold_shift_V": -0.832, "largest_force_left_eV_per_angstrom": 0.086, "dopants": {"B": {"effective_coordination_number": 2.95, "oxygen_bond_angstrom": 1.371, "share_of_its_oxygens_on_Si": 0.17, "share_of_its_oxygens_on_Hf": 0.67}, "Mo": {"effective_coordination_number": 4.15, "oxygen_bond_angstrom": 1.795, "share_of_its_oxygens_on_Si": 0.06, "share_of_its_oxygens_on_Hf": 0.72}}, "Si_O_Si_bridges": 46, "oxygens_on_one_Si": 4, "O_O_bonds": 0}, "structure_from_the_learned_potentials": {"cell_angstrom": [10.5, 10.5, 30.0], "elements": "O O O O Si O O Si Si Si O O Si O O O O Si Si O O O O O Si Si O Si O O O O O Si Si Si O Si Si Si Si O O O O O O Si O O O O O O O O O O Si Si Si O O Si O O Si O O O Si O O O Hf O O Hf O O O Hf O O Hf O Hf Hf O O O O Hf Hf Hf O O O Hf Hf O O O O O O O Hf Hf Hf Hf O O Hf Hf O O O O Hf O O Hf Hf O Hf O Hf O O O Hf O O O O O O Hf O O O O O O O O O B O O O O O O O O B Mo O O O Mo B O O Mo O B Mo", "tags": "01001011111001110110111010011010100000000111001001101010000100000110111021211212122221222112111221122222221111111222111112112112121212122222121111111111111111111111111111", "positions_angstrom": [[6.782, 2.084, 7.578], [9.364, 8.442, 10.802], [2.41, 1.189, 8.375], [6.141, 0.869, 5.338], [1.175, 6.304, 12.068], [6.708, 7.78, 6.607], [6.885, 7.887, 10.379], [10.456, 2.134, 10.935], [10.162, 5.14, 9.836], [6.458, 8.352, 11.885], [2.916, 2.931, 12.489], [4.824, 8.987, 5.459], [7.979, 6.825, 7.025], [5.285, 2.113, 12.027], [4.555, 6.125, 10.089], [0.792, 6.075, 10.516], [10.348, 5.186, 8.26], [2.412, 0.472, 9.835], [8.382, 7.43, 9.938], [9.706, 1.882, 7.981], [1.366, 1.352, 10.713], [5.231, 7.414, 12.345], [8.75, 5.864, 10.291], [5.014, 4.557, 7.775], [5.274, 0.704, 11.205], [10.426, 5.354, 6.645], [1.465, 5.712, 6.193], [0.302, 3.616, 13.493], [2.055, 9.422, 9.467], [2.702, 5.34, 8.471], [10.303, 3.588, 10.239], [10.083, 3.88, 6.088], [10.211, 2.473, 12.491], [9.359, 0.531, 8.815], [7.016, 2.098, 5.965], [4.957, 0.007, 6.067], [5.346, 5.989, 5.517], [6.513, 0.741, 8.435], [1.21, 9.049, 8.099], [5.143, 7.518, 6.126], [9.977, 2.309, 6.434], [8.864, 1.656, 14.983], [9.618, 9.714, 13.4], [0.966, 4.884, 12.777], [9.336, 6.486, 6.149], [7.905, 10.429, 8.454], [3.766, 0.392, 10.713], [2.366, 6.455, 7.344], [0.948, 1.643, 6.099], [5.957, 9.917, 11.942], [6.138, 1.099, 9.92], [7.331, 5.355, 7.214], [5.8, 1.691, 17.312], [8.602, 1.874, 5.625], [4.015, 3.588, 10.096], [1.222, 7.476, 7.889], [6.362, 3.542, 5.565], [3.753, 7.246, 6.99], [2.174, 0.802, 6.779], [4.288, 6.266, 11.708], [5.979, 4.816, 6.495], [10.334, 9.829, 8.374], [5.356, 10.391, 7.664], [4.13, 4.898, 9.092], [1.809, 9.721, 6.751], [2.754, 6.683, 12.077], [4.272, 3.354, 11.708], [3.577, 0.885, 5.959], [9.379, 1.056, 10.354], [4.733, 4.798, 12.286], [9.388, 8.377, 12.445], [8.545, 7.534, 8.345], [7.664, 5.595, 22.835], [2.617, 5.403, 17.305], [2.412, 6.714, 23.132], [2.466, 6.983, 21.043], [2.595, 0.225, 16.995], [9.414, 1.463, 23.133], [3.996, 7.108, 19.023], [7.662, 8.122, 22.643], [4.351, 4.388, 19.388], [4.162, 4.131, 24.232], [4.154, 2.874, 22.649], [5.912, 8.087, 24.595], [2.412, 1.466, 23.133], [2.226, 4.16, 20.776], [5.914, 6.713, 23.127], [4.161, 9.38, 24.23], [2.415, 5.28, 24.662], [0.72, 9.348, 18.687], [4.971, 9.413, 18.156], [0.659, 8.121, 22.646], [7.56, 8.172, 20.517], [2.155, 0.46, 19.035], [3.907, 2.888, 20.48], [5.915, 5.279, 24.655], [0.66, 2.872, 22.651], [0.251, 1.255, 19.209], [5.972, 0.49, 18.945], [5.913, 1.464, 23.132], [9.413, 2.836, 24.603], [2.41, 8.088, 24.601], [5.912, 0.028, 24.658], [2.413, 0.03, 24.659], [4.162, 0.349, 22.839], [7.662, 2.871, 22.647], [5.949, 7.035, 21.028], [9.479, 5.522, 19.489], [9.432, 10.34, 18.65], [0.643, 2.866, 20.558], [4.299, 8.317, 20.471], [9.426, 4.098, 20.948], [4.947, 3.767, 16.458], [0.662, 9.376, 24.23], [7.663, 9.376, 24.228], [9.413, 0.026, 24.66], [7.578, 4.112, 19.455], [2.55, 9.441, 20.381], [7.622, 7.322, 16.493], [9.126, 3.732, 16.217], [9.346, 6.899, 21.018], [7.663, 0.346, 22.841], [2.751, 5.643, 19.395], [6.11, 8.685, 16.71], [9.412, 8.085, 24.598], [0.779, 8.207, 20.418], [6.062, 9.584, 20.548], [7.664, 4.13, 24.228], [8.013, 6.918, 18.829], [9.412, 5.279, 24.657], [4.106, 1.156, 19.412], [0.663, 4.128, 24.234], [2.232, 1.591, 20.997], [5.911, 2.839, 24.6], [0.237, 2.746, 16.825], [0.663, 0.345, 22.84], [0.665, 5.594, 22.841], [2.411, 2.838, 24.605], [9.414, 6.712, 23.128], [4.154, 8.124, 22.645], [9.352, 1.727, 21.118], [4.162, 5.597, 22.84], [0.257, 3.99, 18.792], [9.758, 10.077, 16.487], [1.971, 9.414, 14.63], [9.646, 4.216, 14.434], [0.131, 7.372, 12.767], [7.936, 1.469, 19.172], [0.934, 3.085, 17.934], [7.251, 3.357, 16.456], [2.111, 2.614, 18.434], [3.367, 1.406, 14.283], [7.799, 8.067, 12.801], [1.458, 2.8, 14.323], [9.006, 5.497, 17.305], [7.497, 9.618, 18.145], [5.045, 6.878, 16.435], [6.014, 2.895, 16.77], [7.861, 2.771, 20.533], [7.279, 9.873, 15.299], [3.454, 5.396, 14.706], [9.3, 9.335, 20.357], [4.071, 5.384, 16.268], [8.163, 6.618, 17.462], [0.713, 6.552, 19.244], [6.064, 2.122, 20.849], [8.908, 10.439, 14.999], [4.671, 9.475, 15.377], [2.59, 2.394, 13.697], [3.144, 10.383, 15.351]]}, "structure_after_r2SCAN": {"cell_angstrom": [10.5, 10.5, 30.0], "elements": "O O O O Si O O Si Si Si O O Si O O O O Si Si O O O O O Si Si O Si O O O O O Si Si Si O Si Si Si Si O O O O O O Si O O O O O O O O O O Si Si Si O O Si O O Si O O O Si O O O Hf O O Hf O O O Hf O O Hf O Hf Hf O O O O Hf Hf Hf O O O Hf Hf O O O O O O O Hf Hf Hf Hf O O Hf Hf O O O O Hf O O Hf Hf O Hf O Hf O O O Hf O O O O O O Hf O O O O O O O O O B O O O O O O O O B Mo O O O Mo B O O Mo O B Mo", "tags": "01001011111001110110111010011010100000000111001001101010000100000110111021211212122221222112111221122222221111111222111112112112121212122222121111111111111111111111111111", "positions_angstrom": [[6.782, 2.084, 7.578], [9.393, 8.402, 10.79], [2.41, 1.189, 8.375], [6.141, 0.869, 5.338], [1.183, 6.202, 12.096], [6.708, 7.78, 6.607], [6.897, 7.854, 10.361], [10.466, 2.1, 10.939], [10.17, 5.098, 9.837], [6.47, 8.313, 11.866], [2.96, 2.887, 12.566], [4.824, 8.987, 5.459], [7.979, 6.825, 7.025], [5.302, 2.084, 12.029], [4.554, 6.117, 10.096], [0.827, 5.981, 10.538], [10.348, 5.186, 8.26], [2.428, 0.461, 9.834], [8.398, 7.4, 9.935], [9.706, 1.882, 7.981], [1.386, 1.34, 10.71], [5.238, 7.388, 12.336], [8.765, 5.837, 10.285], [5.014, 4.557, 7.775], [5.294, 0.682, 11.203], [10.426, 5.354, 6.645], [1.465, 5.712, 6.193], [0.28, 3.523, 13.534], [2.07, 9.415, 9.455], [2.702, 5.34, 8.471], [10.294, 3.545, 10.23], [10.083, 3.88, 6.088], [10.21, 2.407, 12.494], [9.359, 0.531, 8.815], [7.016, 2.098, 5.965], [4.957, 0.007, 6.067], [5.346, 5.989, 5.517], [6.513, 0.741, 8.435], [1.21, 9.049, 8.099], [5.143, 7.518, 6.126], [9.977, 2.309, 6.434], [8.819, 1.459, 14.999], [9.659, 9.602, 13.396], [0.927, 4.805, 12.827], [9.336, 6.486, 6.149], [7.905, 10.429, 8.454], [3.787, 0.373, 10.702], [2.366, 6.455, 7.344], [0.948, 1.643, 6.099], [5.986, 9.883, 11.916], [6.147, 1.1, 9.92], [7.331, 5.355, 7.214], [5.577, 1.407, 17.413], [8.602, 1.874, 5.625], [4.003, 3.591, 10.118], [1.222, 7.476, 7.889], [6.362, 3.542, 5.565], [3.753, 7.246, 6.99], [2.174, 0.802, 6.779], [4.3, 6.223, 11.722], [5.979, 4.816, 6.495], [10.334, 9.829, 8.374], [5.356, 10.391, 7.664], [4.13, 4.898, 9.092], [1.809, 9.721, 6.751], [2.762, 6.582, 12.128], [4.282, 3.327, 11.735], [3.577, 0.885, 5.959], [9.389, 1.026, 10.357], [4.772, 4.768, 12.297], [9.408, 8.292, 12.429], [8.545, 7.534, 8.345], [7.478, 5.116, 22.955], [2.495, 5.01, 17.405], [2.226, 6.235, 23.252], [2.29, 6.515, 21.151], [2.514, -0.084, 17.035], [9.228, 0.984, 23.253], [3.844, 6.668, 19.137], [7.476, 7.642, 22.763], [4.194, 3.943, 19.55], [3.976, 3.651, 24.352], [3.968, 2.395, 22.769], [5.727, 7.608, 24.715], [2.226, 0.986, 23.253], [2.048, 3.693, 20.898], [5.728, 6.234, 23.247], [3.976, 8.9, 24.35], [2.229, 4.801, 24.782], [0.557, 8.912, 18.758], [4.856, 9.065, 18.003], [0.473, 7.642, 22.766], [7.38, 7.645, 20.662], [1.996, 0.014, 19.091], [3.724, 2.414, 20.588], [5.73, 4.8, 24.775], [0.474, 2.392, 22.771], [0.076, 0.824, 19.266], [5.8, 0.057, 18.924], [5.728, 0.984, 23.252], [9.227, 2.356, 24.723], [2.224, 7.608, 24.721], [5.726, -0.452, 24.778], [2.228, -0.45, 24.779], [3.976, -0.131, 22.96], [7.476, 2.392, 22.768], [5.757, 6.547, 21.162], [9.29, 5.05, 19.584], [9.262, 9.906, 18.697], [0.47, 2.398, 20.673], [4.111, 7.835, 20.62], [9.235, 3.618, 21.047], [4.964, 3.6, 16.635], [0.476, 8.897, 24.35], [7.477, 8.896, 24.348], [9.228, -0.453, 24.78], [7.402, 3.633, 19.55], [2.379, 8.973, 20.443], [7.422, 6.878, 16.581], [9.04, 3.375, 16.218], [9.154, 6.406, 21.13], [7.477, -0.133, 22.961], [2.594, 5.178, 19.505], [6.028, 8.388, 16.611], [9.226, 7.605, 24.718], [0.599, 7.759, 20.493], [5.897, 9.056, 20.48], [7.478, 3.65, 24.348], [7.823, 6.484, 18.926], [9.226, 4.799, 24.777], [3.95, 0.666, 19.523], [0.477, 3.648, 24.354], [2.045, 1.108, 21.094], [5.726, 2.359, 24.72], [0.155, 2.452, 16.892], [0.477, -0.135, 22.96], [0.479, 5.114, 22.961], [2.226, 2.359, 24.725], [9.229, 6.233, 23.248], [3.968, 7.644, 22.766], [9.166, 1.247, 21.224], [3.976, 5.118, 22.96], [0.134, 3.575, 18.928], [9.73, 9.838, 16.505], [1.989, 9.542, 14.479], [9.611, 4.047, 14.5], [0.134, 7.28, 12.76], [7.758, 1.003, 19.275], [0.814, 2.702, 18.05], [7.196, 2.92, 16.569], [1.967, 2.184, 18.569], [3.438, 1.483, 14.485], [7.814, 7.982, 12.762], [1.44, 2.714, 14.352], [8.833, 5.076, 17.409], [7.377, 9.342, 17.969], [4.801, 6.65, 16.389], [5.924, 2.596, 16.898], [7.679, 2.293, 20.64], [7.317, 9.56, 15.213], [3.337, 4.94, 14.774], [9.085, 8.844, 20.367], [3.934, 5.088, 16.341], [7.969, 6.182, 17.557], [0.524, 6.119, 19.349], [5.892, 1.682, 20.986], [8.914, 10.231, 15.012], [4.647, 9.378, 15.299], [2.635, 2.382, 13.797], [3.158, 10.346, 15.381]]}, "run_times": ["melt and quench of 2 cells with the learned potential PET-MAD, 64 runs (170 atoms): 2,168 to 5,358 s each on 4 vCPUs (AMD EPYC, Intel Xeon).", "r²SCAN relaxation, 128 runs (170 atoms): 112 to 1,341 s each on 16 vCPUs (AMD EPYC, Intel Xeon).", "HSE06 single point, 4 runs (170 atoms): 652 to 922 s each on 16 vCPUs (AMD EPYC, Intel Xeon)."]}